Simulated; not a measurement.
{"formula": "ZnAu2(CN)4", "space_group": "C2/c", "property": "band gap", "method": {"name": "HSE06, without phonons or spin–orbit coupling, but for the values that name the coupling", "program": "dft", "known_error": "In our tests on 150 semiconductors to which it gave 1 to 4 eV, HSE06 missed the measured gap by 0.3 eV on average, and was up to about 1 eV too narrow in ionic ones."}, "notes": ["The change that spin–orbit coupling makes to the gap is from HSE06 made self-consistent with it.", "HSE06's band edges weren't searched for again with the coupling, so its gap with that may really be narrower.", "In our tests on 16 gaps under 4 eV, HSE06 with the coupling was 0.2 eV narrower than measured on average, and it can be 1 eV narrower in an ionic crystal.", "Coordinates of k are in the reciprocal axes of the conventional cell.", "The remaining notes are on the crystal's structure and ground state.", "A real form can lie above another if it is made at high pressure or temperature. DFT can also misrank two forms, as r²SCAN puts rutile above anatase, and hcp Co above bcc."], "caution": "The crystal's structure or ground state is in some doubt; see the notes after the results.", "values": {"band_gap_eV": 3.71, "gap_type": "direct", "valence_top_at": "zone-boundary point k = (0.5, 0.5, 0)", "conduction_bottom_at": "zone-boundary point k = (0.5, 0.5, 0)", "least_direct_gap_eV": 3.71, "band_gap_with_spin_orbit_eV": 3.52, "least_direct_gap_with_spin_orbit_eV": 3.52}, "structure": {"cell": {"a": 9.993, "b": 10.683, "c": 15.686, "beta": 98.73}, "sites": [["Zn", "8f", 0.228, 0.4676, 0.2432], ["Au", "4a", 0, 0, 0], ["Au", "4c", 0.25, 0.25, 0], ["Au", "8f", 0.079, 0.3025, 0.5095], ["C", "8f", 0.0081, 0.3781, 0.0995], ["C", "8f", 0.0881, 0.0051, 0.3956], ["C", "8f", 0.1613, 0.2257, 0.6192], ["C", "8f", 0.2247, 0.3428, 0.8898], ["N", "8f", 0.0685, 0.4202, 0.1618], ["N", "8f", 0.1428, 0.0042, 0.3357], ["N", "8f", 0.2069, 0.1722, 0.681], ["N", "8f", 0.2131, 0.4003, 0.8266]], "relaxed_in": "r²SCAN", "starting_structure": "a measured one from the Crystallography Open Database"}, "ground_state": {"method": "r²SCAN", "program": "dft", "energy_above_hull_meV_per_atom": 281, "band_gap_eV": 3.07, "band_gap_with_spin_orbit_eV": 2.88, "magnetic_order": "none"}, "notes_on_the_results": {"notes": ["The valence bands are as high at the zone-boundary point k = (0.5, 0.5, −0.5), to within 0.01 eV.", "The remaining notes are on the crystal's structure and ground state.", "Another structure of this formula, one from the Materials Project in space group P6_222, lies 8 meV per atom below the crystal.", "The ground state's band edges weren't searched for again with spin–orbit coupling, so its gap with that may be too wide."]}, "run_times": {"this_property": ["HSE06 single point with band energies, 2 runs (44 atoms, 9 k-points): 29 s (bands at 5 k-points) and 29 s (bands at 2 k-points) on 32 vCPUs (AMD EPYC).", "HSE06+SOC single point with band energies (44 atoms, 9 k-points, bands at 2 k-points): 3.2 min on 32 vCPUs (AMD EPYC).", "Together these used 2.2 vCPU-hours."]}}